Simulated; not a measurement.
{"reaction": "[BMe2(SH)]2 → 2 BMe2(SH)", "what": "Splitting the dimer of dimethyl(sulfanyl)borane, in the gas", "ligands": {"Me": "methyl", "SH": "sulfanyl"}, "about": "Each species is calculated as one uncharged molecule in vacuum, in its lowest form found, whatever its form in a real solid, liquid or vapour. Molecules are chosen to fill series, and some have never been made.", "series": ["Splitting the dimer of MMe2(SH), in the gas", "Splitting the dimer of B(SH)Z2, in the gas", "Splitting the dimer of BMe2Z, in the gas"], "method": {"program": "The DFT code, in Gaussian basis sets, with all electrons and scalar relativity (X2C).", "structures": "Shapes, conformers and spins were searched with the learned potential OrbMol-v2. The lowest few of each spin were then relaxed in PBE0-D3(BJ), which also gave the harmonic vibrations. That used x2c-TZVPPall on C and H, and the energies' basis on other atoms.", "energies": "Single points on those structures, each with a search for lower electronic states, in x2c-TZVPPall (quadruple zeta from K on) with added diffuse functions, and with no counterpoise correction. Open shells are unrestricted, and so is a singlet where that lowers it. Each species has the spin that is lowest in ωB97M-V, which is the main method. ωB97M(2) is a double hybrid.", "CCSD(T)": "On restricted Hartree–Fock orbitals, in x2c-TZVPPall, plus MP2's change on going to x2c-QZVPPall with added diffuse functions. Hf to Hg instead have cc-pwCVTZ-PP and cc-pwCVQZ-PP, with core potentials. The valence is correlated, with any shells just under it, and the rest is frozen. It isn't extrapolated to a complete basis.", "thermal_terms": "An ideal gas at 1 bar, of rigid rotors with PBE0-D3(BJ)'s unscaled harmonic vibrations. The entropy of modes under about 100 cm⁻¹ is damped by Grimme's formula. Only one conformer counts, so entropies and free energies of floppy molecules are rough. All the methods share these terms, and the spin–orbit shift.", "charges_and_bond_orders": "Intrinsic charges and spin populations come from the DFT code's own form of intrinsic atomic orbitals, and bond orders are Wiberg–Mayer indices in similar orbitals.", "spin_orbit_coupling": "Only degenerate radicals' first-order lowering is counted, from their PBE0 orbitals, or for a free atom from the DFT code's built-in PBE atom."}, "check_against_measurements": "This reaction counts as unchecked, as the check had too few cases like it. On 20 measured enthalpies of splitting dimers (halides of Li, Na, K, Al, Ga, In, Sn and Fe, and Al2Me6), ωB97M-V is off by a mean of 5 kJ/mol (3.1%), and passes the marks that were set beforehand.", "check_of_the_search": "Of 139 random reactions that were searched again, with 2.5 times the effort and other random starts, 0 of 263 species and 2 of 32 saddles came out over 4 kJ/mol lower. The largest fall in a barrier was 41 kJ/mol (13%). The reaction enthalpies moved by a mean of 0.1 kJ/mol (0.04%). That leaves out 1 whose repeat hadn't ended.", "products_less_reactants": {"enthalpy_at_298_K_kJ_per_mol": {"ωB97M-V": 17.4, "PBE0-D3(BJ)": 34.0, "r²SCAN-D4": 19.7, "ωB97M(2)": 18.0, "CCSD(T)": 20.5}, "agreement": "The 5 values agree on its sign. They span 17 kJ/mol, or 96% of ωB97M-V's.", "its_parts_kJ_per_mol": {"ωB97M-V electronic energy": 24.1, "spin–orbit shift": 0.0, "PBE0-D3(BJ) zero-point energy": -10.8, "heating to 298 K": 4.1}, "PBE0-D3(BJ)_entropy_at_298_K_J_per_mol_K": 222, "ωB97M-V_Gibbs_energy_at_1_bar_kJ_per_mol": {"298 K": -49, "500 K": -91, "700 K": -131}, "D3(BJ)_dispersion's_part_of_PBE0's_value_kJ_per_mol": 24.9}, "ceilings_on_the_rate": {"method": "A rough ceiling, as no path was searched: the equilibrium constant, times the rate at which the two products would rejoin if every collision of hard spheres 5 Å across did so, and at most kT/h. A barrier to rejoining, a change of spin or the need to line up makes the real rate lower, perhaps by powers of ten. It's the forward rate alone, in the high-pressure limit, so a small molecule at a reactor's pressure can be far slower, and a surface far faster. The rates aren't checked against measurements, and an error of 10 kJ/mol changes one 8-fold at 300 °C. The methods share their entropies, whose error can be tenfold too, and isn't in the spread.", "200 °C": "In every method it's at the cap that kT/h sets, 10^13.0 per s, so the energies don't limit it.", "300 °C": "In every method it's at the cap that kT/h sets, 10^13.1 per s, so the energies don't limit it.", "400 °C": "In every method it's at the cap that kT/h sets, 10^13.1 per s, so the energies don't limit it."}, "species": [{"species": "[BMe2(SH)]2", "name": "dimethyl(sulfanyl)borane dimer", "formula": "C4H14B2S2", "spin": "singlet", "starts_relaxed": {"by the learned potential": 64, "by DFT, until clearly higher": 6}, "in_PBE0-D3(BJ)": {"bonds_to_the_centre": [{"ligand": "Me", "count": 4, "distances_Å": {"B–C": 1.59}, "bond_order": 1.0, "relaxed_force_constant_N_per_m": 340, "ligand's_intrinsic_charge_e": -0.14}, {"ligand": "SH", "count": 2, "binds": "bridging", "distances_Å": {"B–S": [2.005, 2.006]}, "sum_of_those_bonds'_orders": 1.58, "ligand's_intrinsic_charge_e": 0.22}], "angles_degrees": {"C–B–C": [118], "C–B–S": [108, 112], "S–B–S": [96]}, "distance_between_the_centres_Å": 2.666, "bond_order_between_the_centres": 0.04, "centre's_charge_e": {"intrinsic": 0.07, "Bader": 1.82}, "dipole_moment_D": 1.45, "highest_filled_level_eV": -7.71, "orbital_gap_eV": 7.23, "zero_point_energy_kJ_per_mol": 468.5, "entropy_at_298_K_J_per_mol_K": 430, "strongest_harmonic_infrared_bands_[cm⁻¹,km/mol]": [[982, 114], [1013, 202], [1334, 134], [3098, 65], [3108, 74]], "atoms_Å": "B 0.000 0.000 0.000; C -1.139 -0.640 0.906; H -0.804 -1.437 1.573; H -1.597 0.133 1.531; H -1.928 -1.058 0.274; C -0.401 1.167 -0.999; H -1.164 0.819 -1.703; H -0.835 2.007 -0.448; H 0.433 1.558 -1.588; S 1.529 0.528 1.186; H 2.125 1.384 0.340; B 2.350 -1.162 0.483; C 2.200 -2.293 1.592; H 1.188 -2.424 1.981; H 2.518 -3.258 1.187; H 2.847 -2.067 2.444; C 3.788 -0.905 -0.137; H 4.498 -0.630 0.649; H 4.169 -1.818 -0.606; H 3.815 -0.114 -0.893; S 0.972 -1.483 -0.938; H 1.537 -0.744 -1.907"}}, {"species": "BMe2(SH)", "name": "dimethyl(sulfanyl)borane", "formula": "C2H7BS", "spin": "singlet", "starts_relaxed": {"by the learned potential": 24, "by DFT, until clearly higher": 1}, "in_PBE0-D3(BJ)": {"bonds_to_the_centre": [{"ligand": "Me", "count": 2, "distances_Å": {"B–C": 1.566}, "bond_order": 1.03, "relaxed_force_constant_N_per_m": 373, "ligand's_intrinsic_charge_e": -0.12}, {"ligand": "SH", "count": 1, "distances_Å": {"B–S": 1.796}, "bond_order": 1.36, "relaxed_force_constant_N_per_m": 313, "ligand's_intrinsic_charge_e": 0.04}], "angles_degrees": {"C–B–C": [121], "C–B–S": [116, 122]}, "centre's_charge_e": {"intrinsic": 0.2, "Bader": 1.93}, "dipole_moment_D": 1.16, "highest_filled_level_eV": -7.85, "orbital_gap_eV": 7.41, "zero_point_energy_kJ_per_mol": 228.8, "entropy_at_298_K_J_per_mol_K": 326, "strongest_harmonic_infrared_bands_[cm⁻¹,km/mol]": [[1116, 181], [1181, 25], [1326, 32], [1338, 79], [3132, 34]], "atoms_Å": "B 0.000 0.000 0.000; C 1.355 -0.475 0.625; H 1.607 0.192 1.458; H 2.204 -0.482 -0.059; H 1.254 -1.471 1.066; C -1.356 -0.170 0.770; H -1.266 0.215 1.791; H -2.218 0.302 0.298; H -1.574 -1.238 0.875; S -0.092 0.780 -1.616; H 1.207 0.723 -1.952"}}], "notes_on_the_results": {"remarks": ["The dimer is bridged by 2 SH."]}, "run_times": ["search over shapes, conformers and spins, with the learned potential OrbMol-v2, 2 runs (11 to 22 atoms): 22 to 132 s each on 4 vCPUs (AMD EPYC).", "PBE0-D3(BJ) relaxations and vibrations, in the DFT code (22 atoms): 217 s on 8 vCPUs (AMD EPYC).", "single points in four functionals, with PBE0's charges and bond orders, in the DFT code (22 atoms): 181 s on 8 vCPUs (AMD EPYC).", "PBE0-D3(BJ) relaxations and vibrations, in the DFT code (11 atoms): 71 s on 4 vCPUs (AMD EPYC).", "single points in four functionals, with PBE0's charges and bond orders, in the DFT code (11 atoms): 56 s on 4 vCPUs (AMD EPYC).", "CCSD(T) in a triple-zeta basis, and MP2 in a quadruple-zeta one, in the DFT code (22 atoms): 307 s on 32 vCPUs (Intel Xeon).", "CCSD(T) in a triple-zeta basis, and MP2 in a quadruple-zeta one, in the DFT code (11 atoms): 32 s on 8 vCPUs (AMD EPYC)."]}